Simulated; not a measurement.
{"material": "amorphous Sn₇₉Zn₁₄In₇ oxide", "family": "amorphous oxide semiconductors", "design": {"base": "Sn", "second": "In", "second_percent": 7, "third": "Zn", "third_percent": 14, "fourth": null, "fourth_percent": 0}, "nominal_atomic_percent": {"In": 2.48, "O": 64.6, "Sn": 27.96, "Zn": 4.96}, "method": "One cell of this glass, which learned potentials quenched from the melt and DFT then relaxed. One cell's values scatter about the glass's. Springs kept the hot anions from pairing. So fast a quench leaves more disorder than a real glass has, and the composition may really crystallise or unmix. VASP then calculated the cells in r²SCAN+rVV10 at one k-point, without spin. A cell counts as relaxed if no force is over 0.15 eV/Å. A learned potential proposes how the ions follow a strain or a field, and directions in which it slides are pinned. That can leave one cell's modulus a fifth too high. The moduli are Voigt's averages, an upper bound. Neighbours are counted within 1.32 times the cation's usual distance to its three nearest anions, and their means are over the cations. The mean bond length averages each kind of bond's median. The formation energy is from the elements' crystals and molecules, whose runs had their own cutoff and k-meshes, with no correction. The electrons' responses are plain r²SCAN's. ε∞ is from our DFT code, by perturbation theory on a 3×3×3 mesh, with the cells as VASP had relaxed them. The ions' part of κ is VASP's, with Born charges from a finite field at one k-point. The spectrum is VASP's, of independent electrons on a 3×3×3 mesh, with the empty bands raised by HSE06's shift. Tauc's line is fitted where α is 30,000 to 200,000 per cm, and no gap is given where it ends well below the cells' lowest transitions. The index is at 633 nm, from our DFT code's ε∞, with that spectrum's dispersion.", "check_against_measurements": {"summary": "Against measurements on dense films and bulk glasses of oxides and oxynitrides, this method's mean error, and its root-mean-square error in a change, were: density 1% low and 5% (45 cases); Young's modulus 18% low and 21% (29 cases); index 1% high and 3% (34 cases); dielectric constant κ 3% low and 37% (76 cases); Tauc gap 13% low and 23% (31 cases, and 1 with no value). Over amorphous materials of all sorts, they were 1% high and 2% for 50 bond lengths, and 1% high and 13% for 53 coordination numbers. No formation energy or thermal conductivity was compared. Those cases had ε∞ from VASP's finite field at one k-point, so the index and κ with our DFT code's ε∞ haven't been compared with measurements.", "properties": {"density": {"bar": "met", "least_change_taken_as_resolved": "12%"}, "Young's modulus": {"bar": "missed, with an error in a change of 21% (23% among films), against a bar of 11% and 64% for predicting no change", "least_change_taken_as_resolved": "26%"}, "refractive index": {"bar": "missed, with an error in a change of 4.1% among films, against a bar of 3.5% and 19% for predicting no change", "least_change_taken_as_resolved": "7%"}, "dielectric constant κ": {"bar": "missed, with an error in a change of 37% (45% among films), against a bar of 15% and 90% for predicting no change", "least_change_taken_as_resolved": "57%"}, "mean bond length": {"bar": "missed, with an error in a change of 2.7% among films, against a bar of 2% and 22% for predicting no change", "least_change_taken_as_resolved": "4%"}, "mean coordination number": {"bar": "missed, with an error in a change of 13% (15% among films), against a bar of 10% and 69% for predicting no change", "least_change_taken_as_resolved": "17%"}}}, "atoms_in_the_cell": {"In": 2, "O": 64, "Sn": 28, "Zn": 5}, "density_g_per_cm3": 6.445, "youngs_modulus_gpa": 112.946, "mean_coordination": 5.629, "mean_bond_length_angstrom": 2.065, "formation_energy_ev_per_atom": -1.722, "static_dielectric_constant": 15.721, "refractive_index": 2.134, "bulk_modulus_gpa": 119.68, "shear_modulus_gpa": 42.059, "electronic_dielectric_constant": 4.302, "hse06_gap_between_levels_at_gamma_ev": 2.062, "failures": [], "structure_from_the_learned_potential": {"cubic_cell_side_angstrom": 10.836, "positions_angstrom": {"In": [[5.688, 1.908, 4.533], [10.45, 5.221, 5.135]], "O": [[7.696, 2.28, 10.756], [10.062, 2.279, 8.875], [4.124, 3.144, 1.132], [9.466, 9.275, 5.227], [5.408, 0.776, 0.479], [4.119, 4.157, 6.938], [0.179, 9.623, 0.087], [8.29, 10.229, 0.265], [9.874, 5.034, 9.271], [1.066, 8.886, 6.172], [7.252, 0.248, 2.656], [7.28, 0.56, 5.321], [2.12, 1.226, 6.547], [2.805, 10.724, 1.155], [5.746, 5.624, 3.874], [9.609, 9.325, 2.814], [5.004, 6.842, 9.414], [6.648, 8.152, 4.497], [4.0, 8.173, 4.145], [1.692, 8.433, 2.589], [1.708, 0.574, 9.793], [1.752, 3.256, 8.26], [8.62, 7.794, 10.162], [5.306, 9.217, 7.183], [4.858, 6.106, 1.422], [9.997, 1.187, 1.236], [1.981, 5.378, 0.922], [3.004, 5.513, 3.559], [1.967, 6.121, 9.094], [3.157, 8.001, 0.318], [1.915, 2.111, 2.598], [6.859, 0.437, 8.6], [1.587, 10.595, 4.001], [6.022, 6.142, 6.592], [8.656, 5.474, 3.88], [4.025, 1.72, 9.414], [4.034, 3.269, 4.315], [8.84, 5.95, 6.414], [1.535, 3.337, 5.262], [4.895, 9.187, 2.053], [4.079, 0.557, 3.925], [1.097, 2.836, 0.17], [2.659, 8.904, 8.588], [7.281, 5.891, 8.998], [4.259, 4.448, 9.725], [9.316, 3.62, 1.247], [9.733, 10.448, 8.782], [9.851, 3.442, 6.188], [7.421, 5.458, 0.965], [4.88, 1.523, 6.513], [7.152, 3.316, 5.497], [6.627, 3.358, 8.569], [10.348, 6.871, 1.411], [0.154, 4.679, 2.943], [3.479, 6.809, 6.488], [10.695, 7.784, 8.143], [10.145, 0.804, 6.318], [8.261, 8.548, 7.596], [0.352, 6.945, 4.147], [1.217, 5.655, 6.415], [6.422, 2.983, 2.79], [6.137, 8.974, 10.13], [9.341, 2.219, 3.503], [7.142, 8.066, 1.623]], "Sn": [[3.202, 9.791, 2.973], [8.028, 2.011, 1.89], [10.147, 9.518, 7.047], [4.689, 4.289, 2.612], [6.018, 1.874, 9.78], [5.494, 5.044, 8.29], [7.878, 9.66, 9.192], [9.057, 6.615, 8.319], [9.101, 5.428, 1.968], [1.414, 6.371, 2.517], [2.894, 4.916, 5.5], [2.876, 1.807, 0.434], [5.084, 7.849, 5.833], [10.587, 0.867, 10.195], [9.525, 8.683, 0.984], [0.177, 2.825, 2.047], [1.748, 7.351, 7.492], [6.402, 10.067, 1.129], [7.266, 5.306, 5.263], [3.385, 6.087, 10.544], [0.32, 8.968, 4.144], [5.551, 7.444, 2.88], [3.453, 2.351, 7.623], [0.403, 2.342, 7.138], [2.102, 9.485, 10.468], [2.441, 1.645, 4.493], [6.72, 6.924, 10.684], [8.722, 1.984, 5.395]], "Zn": [[8.594, 3.601, 9.536], [6.077, 0.101, 6.866], [4.568, 8.691, 8.898], [0.903, 4.497, 9.606], [7.964, 9.744, 4.078]]}}, "structure_relaxed_by_dft": {"cubic_cell_side_angstrom": 10.811, "positions_angstrom": {"In": [[5.687, 1.895, 4.501], [10.428, 5.215, 5.126]], "O": [[7.676, 2.286, 10.723], [10.032, 2.275, 8.851], [4.11, 3.149, 1.127], [9.435, 9.218, 5.233], [5.385, 0.801, 0.492], [4.106, 4.161, 6.921], [0.16, 9.587, 0.093], [8.259, 10.22, 0.268], [9.855, 5.032, 9.266], [1.081, 8.874, 6.161], [7.229, 0.261, 2.663], [7.269, 0.553, 5.316], [2.113, 1.206, 6.551], [2.802, 10.686, 1.144], [5.746, 5.615, 3.856], [9.585, 9.312, 2.818], [4.98, 6.828, 9.37], [6.638, 8.139, 4.489], [3.993, 8.158, 4.136], [1.682, 8.419, 2.575], [1.689, 0.557, 9.752], [1.751, 3.264, 8.255], [8.578, 7.771, 10.147], [5.294, 9.207, 7.167], [4.86, 6.108, 1.394], [9.974, 1.173, 1.243], [1.95, 5.349, 0.889], [3.006, 5.514, 3.522], [1.981, 6.099, 9.056], [3.118, 7.961, 0.332], [1.923, 2.09, 2.602], [6.824, 0.443, 8.596], [1.576, 10.577, 4.003], [6.016, 6.137, 6.567], [8.635, 5.47, 3.864], [4.006, 1.697, 9.392], [4.039, 3.271, 4.292], [8.819, 5.929, 6.411], [1.545, 3.32, 5.252], [4.88, 9.163, 2.042], [4.084, 0.55, 3.904], [1.1, 2.812, 0.181], [2.645, 8.886, 8.571], [7.26, 5.861, 8.991], [4.286, 4.417, 9.707], [9.314, 3.611, 1.228], [9.694, 10.423, 8.765], [9.837, 3.434, 6.18], [7.395, 5.44, 0.977], [4.855, 1.53, 6.477], [7.144, 3.303, 5.471], [6.62, 3.345, 8.51], [10.322, 6.853, 1.396], [0.17, 4.663, 2.945], [3.479, 6.796, 6.459], [10.674, 7.762, 8.126], [10.128, 0.793, 6.306], [8.222, 8.519, 7.582], [0.349, 6.931, 4.134], [1.223, 5.639, 6.392], [6.423, 2.989, 2.767], [6.099, 8.955, 10.12], [9.33, 2.214, 3.501], [7.141, 8.051, 1.629]], "Sn": [[3.189, 9.764, 2.967], [8.022, 2.007, 1.875], [10.124, 9.49, 7.04], [4.702, 4.283, 2.595], [5.993, 1.897, 9.759], [5.487, 5.036, 8.254], [7.839, 9.638, 9.173], [9.031, 6.603, 8.314], [9.084, 5.408, 1.957], [1.408, 6.362, 2.491], [2.896, 4.909, 5.465], [2.877, 1.791, 0.44], [5.079, 7.84, 5.822], [10.552, 0.864, 10.175], [9.475, 8.661, 0.993], [0.186, 2.809, 2.058], [1.752, 7.333, 7.463], [6.377, 10.062, 1.132], [7.256, 5.288, 5.25], [3.381, 6.058, 10.508], [0.317, 8.947, 4.144], [5.544, 7.433, 2.873], [3.443, 2.355, 7.61], [0.409, 2.337, 7.134], [2.076, 9.451, 10.446], [2.449, 1.627, 4.497], [6.679, 6.899, 10.67], [8.713, 1.972, 5.387]], "Zn": [[8.565, 3.596, 9.474], [6.057, 0.116, 6.854], [4.551, 8.692, 8.882], [0.901, 4.493, 9.628], [7.941, 9.712, 4.086]]}}, "run_times": ["r²SCAN response to a field in our DFT code, 4 runs (99 to 101 atoms): 29 to 36 s each on one H100."]}